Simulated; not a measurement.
{"step": "Ge–H + H on an anion → bare Ge + H₂, in a cell of charge +1", "site": "a dangling bond on Ge, backed by three O", "place": "3.7 Å into the amorphous GeO₂ from interface 2, Ge(001) under GeO₂", "stack": "GeO₂ on Ge(001)", "series": ["the step X–H + H on an anion → bare X + H₂, in a cell of charge +1 (X is the site's own atom), at the dangling bonds in a stack of GeO₂ on Ge(001)"], "model": "The clean cell has 193 atoms and is 11.4 × 11.4 Å in the plane. It repeats 18 Å of Ge and 11 Å of amorphous GeO₂, with no vacuum. In the plane the Ge has r²SCAN's lattice constant (a = 5.677 Å). The film is one small, fully bonded network of about 3.6 g/cm³, which stands in for the glass. The channel's atoms with one, two and three bonds to O number 4, 4 and 0 at interface 1, and 1, 4 and 3 at interface 2. The cell is one of 48 networks that were annealed by switching bonds under a model of springs, with six H atoms on chosen sorts of site. The learned potential PET-MAD relaxed the lowest, and r²SCAN chose among eight for a low energy, a clean gap, a small field in the channel and a usual density. The cell was aged until 47 anneals and pushes with PET-MAD proposed nothing that r²SCAN put 0.01 eV lower. r²SCAN then relaxed its atoms and its period. A real interface has many local structures, and this is only one.", "method": "Plane-wave PAW DFT in our DFT code, with waves that fade out about a cutoff of 510 eV and end at 561, the one k-point (¼, ¼, ¼) and 0.01 eV of Gaussian smearing. A model of springs sketched routes for this step, with its possible partners and the sides from which they meet. A learned potential followed those, and proposed 4 routes. The meta-GGA r²SCAN took a single point at each one's top, and relaxed the ends of the lowest 1, with all atoms free in a fixed lattice. It ran a climbing-image nudged elastic band of five inner images on 1 of them. The screened hybrid HSE06 then relaxed that route's ends and band again. The values in the double range-separated hybrid HISS are single points on HSE06's structures. A charge's periodic images are removed by this study's own solution of Komsa and Pasquarello's model for layered dielectrics. A band edge is the bulk's in the same functional, lined up by the potential in its layer. Every functional's start, top and end were solved with a search for lower electronic states. This is one step at one site of one model, and another mechanism can be lower. The energies have no vibrations, tunnelling or temperature.", "known_errors": "Against 10 measured activation energies of H₂'s reaction with dangling bonds and of the H's loss, with zero-point terms, HSE06 was 0.35 eV off on average (16% of their size). That missed our marks, but beat predicting no change between like cases. The others' mean misses were: HISS 0.36 eV (17%), r²SCAN 0.39 eV (18%). At the Si and Ge of a channel, its barriers counted from H₂ in the gas were on average 0.33 eV too low (21%), and its energies to free an H atom 0.48 eV too high (18%). Some of the measured barriers count from H₂ dissolved in the oxide, which could move that first error by 0.1 eV (6%) either way. Those are all in Si, SiGe, SiC or SiO₂, and no other material's, passivant's or step's energy was checked. This stack's HSE06 barrier for holes from Ge into amorphous GeO₂, as a mean over its interfaces, is 0.64 eV (16%) under the median of 3 laboratories' measurements, which span 0.9 eV. In 162 cases drawn at random, a wider search from another seed found a top over 0.1 eV lower in r²SCAN for 11, by up to 1.05 eV (65% of its barrier). In 124 cases, VASP's r²SCAN barrier on the same structures differed by 0.01 eV on average (0.9%). A site alone was relaxed once from the clean stack's structure, with no search for lower forms. ", "notes": ["In r²SCAN the end lies under 0.03 eV below the top, and so is hardly a minimum."], "conventions": "The reaction energy is the end's less the start's. Each is this route's own local minimum, with the reactants or the products side by side, and their lowest form can lie well under it. Atoms keep their numbers in the clean stack, but for added ones and the site's own H, which follow those, and z runs across the layers. Each near atom is given in one periodic image, so a bond may cross the cell's edge. An IAO charge is an atom's charge in our DFT code's intrinsic atomic orbitals. This thin cell's gap is wider than the bulk's, so it can hold a carrier on atoms that it would leave in a thick layer.", "bonds_in_HSE06": {"broken": ["Ge103–H194", "O149–H195"], "formed": ["H194–H195"]}, "barrier_eV": {"HSE06": 1.49, "HISS": 1.55, "r²SCAN": 1.37}, "reverse_barrier_eV": {"HSE06": 0.04, "HISS": 0.03, "r²SCAN": 0.02}, "reaction_energy_eV": {"HSE06": 1.44, "HISS": 1.53, "r²SCAN": 1.35}, "eV over the neutral dangling bond alone, H₂ in the gas and a hole at the valence edge of Ge": {"start": {"HSE06": -1.19, "HISS": -1.47, "r²SCAN": -0.82}, "top": {"HSE06": 0.29, "HISS": 0.09, "r²SCAN": 0.55}, "end": {"HSE06": 0.25, "HISS": 0.06, "r²SCAN": 0.53}}, "agreement_of_the_functionals": {"spread_of_the_barrier": "0.18 eV, or 12% of HSE06's barrier", "all_give_the_reaction_energy_one_sign": true}, "paths": {"HSE06": {"distance_along_it_angstrom": [0.0, 0.91, 1.66, 2.43, 3.22, 3.86, 4.56], "uncorrected_energy_eV": [0.0, 0.06, 1.36, 1.42, 1.46, 1.45, 1.42], "lengths_angstrom": {"Ge103–H194": [1.53, 1.53, 1.76, 2.1, 2.1, 2.16, 2.22], "O149–H195": [0.97, 0.98, 1.45, 2.16, 2.22, 2.59, 2.81], "H194–H195": [1.72, 1.6, 0.92, 0.77, 0.77, 0.76, 0.77]}}, "r²SCAN": {"distance_along_it_angstrom": [0.0, 0.34, 0.8, 1.31, 1.72, 2.2, 2.75], "uncorrected_energy_eV": [0.0, 0.0, 0.04, 0.27, 1.11, 1.35, 1.33], "lengths_angstrom": {"Ge103–H194": [1.53, 1.53, 1.53, 1.54, 1.71, 1.93, 2.13], "O149–H195": [0.97, 0.97, 0.98, 1.0, 1.34, 1.84, 2.26], "H194–H195": [1.73, 1.74, 1.66, 1.41, 0.99, 0.79, 0.77]}}}, "hydrogen's_vibrations_in_r²SCAN": {"moving_atoms_with_all_others_held": ["H194", "H195"], "harmonic_modes_per_cm": {"start": [320, 665, 678, 1040, 2116, 3479], "top": ["161i", 324, 535, 603, 971, 3598], "end": [302, 332, 387, 582, 699, 4044]}, "zero_point_energy_to_add_eV": {"barrier": {"H": -0.141, "D": -0.099}, "reverse_barrier": {"H": -0.02, "D": -0.014}, "reaction_energy": {"H": -0.121, "D": -0.086}}}, "rates": {"about": "Estimates as (kT/h) exp(−barrier/kT), with any zero-point term above, and with no entropy or tunnelling. They are for atoms that already lie as at that end, so the supply of a reactant isn't in them. A barrier under 0.15 eV has none, nor has a path with no top between its ends, or an end that is held or that lies over a dip. The isotope ratio is from the harmonic partition functions of the modes above. An error of 0.1 eV is a factor of 18 at 125 °C, and of 6 at 400 °C.", "forward at 125 °C": {"log10_per_second": {"HSE06": -4.2, "HISS": -4.9, "r²SCAN": -2.6}, "spread_in_decades": 2.3, "rate_over_that_with_D_for_every_moving_H": 3.2}, "forward at 400 °C": {"log10_per_second": {"HSE06": 3.0, "HISS": 2.6, "r²SCAN": 3.9}, "spread_in_decades": 1.3, "rate_over_that_with_D_for_every_moving_H": 2.0}}, "electrons_in_HSE06": {"gap of Ge, eV": 0.67, "start": {"iao_charges": {"H194": -0.17, "H195": 0.41, "Ge103": 1.45, "O149": -0.71}}, "top": {"iao_charges": {"H194": 0.04, "H195": 0.1, "Ge103": 1.68, "O149": -0.84}}, "end": {"iao_charges": {"H194": 0.09, "H195": 0.04, "Ge103": 1.68, "O149": -0.84}}}, "ends_in_HSE06": {"start": [{"atom": "H194", "bonds_angstrom": {"Ge103": 1.528}}, {"atom": "H195", "bonds_angstrom": {"O149": 0.97}}, {"atom": "Ge103", "bonds_angstrom": {"H194": 1.528, "O177": 1.723, "O152": 1.736, "O142": 1.758}, "bond_angles_degrees": [105.1, 105.7, 110.7, 111.0, 111.7, 112.2]}, {"atom": "O149", "bonds_angstrom": {"H195": 0.97, "Ge100": 1.878, "Ge116": 1.895}, "bond_angles_degrees": [109.9, 114.5, 131.9]}], "end": [{"atom": "H194", "bonds_angstrom": {"H195": 0.768}}, {"atom": "H195", "bonds_angstrom": {"H194": 0.768}}, {"atom": "Ge103", "bonds_angstrom": {"O177": 1.673, "O152": 1.682, "O142": 1.701}, "bond_angles_degrees": [114.7, 117.1, 126.0]}, {"atom": "O149", "bonds_angstrom": {"Ge116": 1.753, "Ge100": 1.763}, "bond_angles_degrees": [125.6]}]}, "near_atoms_in_HSE06_angstrom": {"start": {"H195": [0.56, 1.02, 0.76], "H194": [-0.08, -0.35, -0.06], "Ge103": [0.0, -1.68, -0.8], "O149": [0.74, 1.79, 1.32], "O177": [0.77, -2.9, 0.14], "O152": [0.78, -1.52, -2.34], "O160": [-0.97, 0.31, 2.99], "O159": [-3.07, -0.75, 0.67], "O142": [-1.6, -2.31, -1.14], "O157": [-2.65, 0.2, -1.87], "Ge100": [-0.34, 1.93, 2.84], "O140": [2.47, 1.87, -0.6], "Ge116": [1.69, 3.09, 0.32], "Ge108": [-2.99, -1.26, -0.99], "O138": [1.13, 1.24, -3.1], "Ge114": [1.85, -0.33, -3.0], "O176": [-1.54, 2.98, 2.15], "O153": [0.4, 3.89, -0.49], "Ge130": [1.99, -3.2, 1.33], "O168": [2.66, 3.81, 1.55], "O191": [-0.86, -5.11, 0.38], "Ge6": [1.11, 2.69, 4.61], "O166": [0.87, -5.18, -2.03], "H101": [2.0, 3.71, 3.91]}, "top, those over 0.1 Å from the start": {"H195": [0.0, 0.0, 0.0], "H194": [-0.72, -0.25, 0.02], "Ge103": [-0.01, -1.99, -0.93], "O149": [0.76, 1.68, 1.24], "O177": [0.67, -2.61, 0.47], "O159": [-2.96, -0.82, 0.64], "O142": [-1.64, -2.4, -1.23], "Ge100": [-0.23, 1.86, 2.69], "O140": [2.57, 2.08, -0.69], "Ge116": [1.58, 2.98, 0.4], "Ge130": [2.07, -3.13, 1.43], "O168": [2.54, 3.86, 1.56], "O191": [-0.84, -4.99, 0.32]}, "end, those over 0.1 Å from the start": {"H195": [-0.46, 0.04, -0.69], "H194": [-0.07, -0.02, -0.03], "Ge103": [0.03, -2.02, -0.98], "O149": [0.75, 1.67, 1.26], "O177": [0.67, -2.51, 0.49], "O152": [0.91, -1.59, -2.35], "O159": [-2.93, -0.84, 0.65], "O142": [-1.6, -2.39, -1.27], "O157": [-2.57, 0.13, -1.89], "Ge100": [-0.24, 1.84, 2.7], "O140": [2.56, 2.08, -0.69], "Ge116": [1.57, 2.97, 0.41], "Ge130": [2.05, -3.12, 1.43], "O168": [2.53, 3.87, 1.56], "O191": [-0.82, -4.96, 0.3]}}, "run_times": ["r²SCAN relaxation in our DFT code (193 atoms): 119 s on 16 vCPUs (AMD EPYC).", "r²SCAN single point with a search for lower states in our DFT code, 5 runs (192 to 194 atoms): 159 to 978 s each on 16 vCPUs (AMD EPYC, Intel Xeon).", "sketches of the reaction's routes from a model of springs: 2 s on 2 vCPUs (AMD EPYC).", "searches for saddles and their ends with a learned potential, and not DFT (194 atoms): 112 s on one shared H100.", "r²SCAN single point in our DFT code, 4 runs (194 atoms): 44 to 91 s each on 16 vCPUs (AMD EPYC, Intel Xeon).", "r²SCAN relaxation of a reaction's end in our DFT code, 3 runs (192 to 194 atoms): 168 to 177 s each on 16 vCPUs (AMD EPYC, Intel Xeon).", "r²SCAN elastic band in our DFT code (194 atoms): 1,034 s on 32 vCPUs (AMD EPYC).", "HSE06 relaxation in our DFT code (193 atoms): 317 s on 32 vCPUs (AMD EPYC).", "HSE06 single point with a search for lower states in our DFT code, 2 runs (192 to 193 atoms): 48 to 85 s each on one H200.", "HSE06 relaxation of a reaction's end in our DFT code (194 atoms): 367 s on 32 vCPUs (AMD EPYC).", "HSE06 relaxation of a reaction's end in our DFT code (194 atoms): 30 s on one H100.", "HSE06 elastic band in our DFT code (194 atoms): 114 s on one H100.", "HSE06 single point with a search for lower states in our DFT code, 3 runs (194 atoms): 42 to 43 s each on one H100.", "HSE06 relaxation of a reaction's end in our DFT code (192 atoms): 23 s on one H200.", "HISS single point with a search for lower states in our DFT code, 3 runs (194 atoms): 55 to 59 s each on one H100.", "HISS single point with a search for lower states in our DFT code, 2 runs (192 to 193 atoms): 60 to 116 s each on one H200.", "r²SCAN displacements of hydrogen in our DFT code, 3 runs (194 atoms): 372 to 1,018 s each on 16 vCPUs (AMD EPYC, Intel Xeon)."]}